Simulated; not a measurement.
{"series": "Loss of Me from SbMeZ2 as a radical, in the gas", "what_changes": "the ligand Z, which stays", "about": "These values are gathered from the members' own records, and the series may have further members that aren't given here. A pair of members is compared in the methods that have both. The methods disagree on it if two put it in opposite orders, each by more than any stated margin, and it's otherwise too close to tell if one is within that margin. Signs are counted likewise. A percentage is null where the mean size is within the margin. Agreement between methods doesn't show that they're right.", "quantities": [{"quantity": "the reaction's enthalpy at 298 K, in kJ/mol", "methods_and_checks": ["Single points, in Gaussian bases, on PBE0-D3(BJ) structures, with shared vibrational and spin–orbit terms. CCSD(T) is in a triple-zeta basis, with MP2's correction to quadruple zeta. A member may never have been made. The check that follows covers only the members that are marked as within it. On 36 measured main-group bond enthalpies (nearly all to H, halogens or alkyls, and none of them to Ga or In), ωB97M-V is off by a mean of 10 kJ/mol (3.1%), and passes the marks that were set beforehand."], "members": [{"member": "SbH2Me (Z = H)", "note": "It's within the check.", "ωB97M-V": 237.4, "PBE0-D3(BJ)": 235.1, "r²SCAN-D4": 217.9, "ωB97M(2)": 243.6, "CCSD(T)": 236.5}, {"member": "SbMe3 (Z = Me)", "note": "It's within the check.", "ωB97M-V": 249.1, "PBE0-D3(BJ)": 244.5, "r²SCAN-D4": 228.2, "ωB97M(2)": 255.4, "CCSD(T)": 248.5}, {"member": "SbMeCl2 (Z = Cl)", "note": "It's within the check.", "ωB97M-V": 247.5, "PBE0-D3(BJ)": 243.3, "r²SCAN-D4": 227.7, "ωB97M(2)": 254.2, "CCSD(T)": 247.8}], "agreement": {"margin": 4.0, "all methods": {"on_each_member's_sign": {"agree": 3, "disagree": 0}, "on_each_pair's_order": {"agree": 2, "disagree": 0, "too_close_to_tell": 1}}, "PBE0-D3(BJ) against ωB97M-V": {"on_each_member's_sign": {"agree": 3, "disagree": 0}, "on_each_pair's_order": {"agree": 2, "disagree": 0, "too_close_to_tell": 1}, "mean_difference": -3.7, "mean_absolute_difference_as_percent_of_the_mean_size": 1.5, "mean_absolute_difference_in_changes_between_members_as_percent_of_their_mean_size": 19.7}, "r²SCAN-D4 against ωB97M-V": {"on_each_member's_sign": {"agree": 3, "disagree": 0}, "on_each_pair's_order": {"agree": 2, "disagree": 0, "too_close_to_tell": 1}, "mean_difference": -20.1, "mean_absolute_difference_as_percent_of_the_mean_size": 8.2, "mean_absolute_difference_in_changes_between_members_as_percent_of_their_mean_size": 12.0}, "ωB97M(2) against ωB97M-V": {"on_each_member's_sign": {"agree": 3, "disagree": 0}, "on_each_pair's_order": {"agree": 2, "disagree": 0, "too_close_to_tell": 1}, "mean_difference": 6.4, "mean_absolute_difference_as_percent_of_the_mean_size": 2.6, "mean_absolute_difference_in_changes_between_members_as_percent_of_their_mean_size": 4.3}, "CCSD(T) against ωB97M-V": {"on_each_member's_sign": {"agree": 3, "disagree": 0}, "on_each_pair's_order": {"agree": 2, "disagree": 0, "too_close_to_tell": 1}, "mean_difference": -0.4, "mean_absolute_difference_as_percent_of_the_mean_size": 0.2, "mean_absolute_difference_in_changes_between_members_as_percent_of_their_mean_size": 10.3}}}, {"quantity": "the length of the bond that breaks, in Å", "methods_and_checks": ["Relaxed in PBE0-D3(BJ), in the DFT code. On 33 measured gas-phase bond lengths, PBE0-D3(BJ) is off by a mean of 0.009 Å (0.5%), and passes the marks that were set beforehand."], "members": [{"member": "SbH2Me (Z = H)", "PBE0-D3(BJ)": 2.161}, {"member": "SbMe3 (Z = Me)", "PBE0-D3(BJ)": 2.156}, {"member": "SbMeCl2 (Z = Cl)", "PBE0-D3(BJ)": 2.136}]}]}